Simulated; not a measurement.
{"formula": "Tl4TeSe2", "space_group": "Cmcm", "property": "optical response and colour of a metal", "method": {"name": "r²SCAN+rVV10", "program": "dft", "known_error": "In our tests on 21 metals, its reflectance near 633 nm missed the measured one by 4 percentage points in the median, but by 19 to 28 in copper, TiN and AuAl₂, and in an earlier test by 38 in VN."}, "notes": ["The spectrum is that of independent particles, without local fields or spin–orbit coupling. The free electrons' damping isn't calculated, but taken as 0.1 eV. The transitions between bands are smeared by 0.1 eV, and their lifetimes, which would smooth peaks and dips, are left out.", "A reflectance is a flat surface's at normal incidence, and the colour is that of its mirror reflection in daylight. They and ε are means over polarisations. The film is free-standing and has that mean ε, and the sunlight is AM1.5G. The sphere is far smaller than the wavelength, and a value for a range is a mean over photon energy. The dip is the lowest clear local minimum from 390 to 750 nm, and its place is only rough."], "caution": "Some of these results are doubtful; see the notes after them.", "structure": {"cell": {"a": 4.557, "b": 14.99, "c": 13.315}, "sites": [["Tl", "4a", 0, 0, 0], ["Tl", "4c", 0, 0.456, 0.25], ["Tl", "8f", 0, 0.2723, 0.6241], ["Te", "4c", 0, 0.0779, 0.25], ["Se", "8f", 0, 0.3589, 0.0788]], "relaxed_in": "r²SCAN+rVV10", "starting_structure": "a calculated one from the Alexandria database"}, "values": {"unscreened_plasma_energy_of_free_electrons_eV": null, "polarisation_of_plasmon_and_onset": "none, as they are those of the mean ε", "lowest_plasmon_eV": null, "interband_onset_eV": null, "reflectance_percent": {"450 nm": 35, "550 nm": 33, "633 nm": 35, "650 nm": 37}, "permittivity_at_633_nm": {"ε1": 5.7, "ε2": 9.5}, "dip_in_reflectance": {"wavelength_nm": 570, "reflectance_percent": 32}, "interband_ε2": {"0.5 eV": 14, "0.75 eV": 10, "1 eV": 9.2, "1.25 eV": 12, "1.5 eV": 11, "2 eV": 9.0, "3 eV": 9.8, "5 eV": 8.0}, "colour_CIELAB": {"L*": 64, "a*": 2, "b*": -3, "C*": 3}, "sunlight_absorbed_by_an_opaque_piece_percent": 62, "daylight_through_a_10_nm_film_percent": 44, "width_of_hyperbolic_range_eV": 0.0, "absorption_of_a_small_sphere_in_water_um2_per_um3": {"400 to 700 nm": 12, "700 to 1350 nm": 5.3}, "mean_interband_ε2_from_800_to_2500_nm": 11}, "ground_state": {"method": "r²SCAN+rVV10", "program": "dft", "energy_above_hull_meV_per_atom": 32, "magnetic_order": "none"}, "notes_on_the_results": {"notes": ["In this method it is a semimetal, whose few free carriers depend on how the Fermi level is smeared. Their plasma energy comes out about 1.1 eV (0.8 along a, 1.0 along b and 1.4 along c), which is too rough to count as a value, and the plasmon gets none either.", "Up to 8 eV, the mean ε₂ of the transitions between bands has local peaks of 12 at 1.7 eV and 14 at 4.1 eV. It is already over 1 at 0.3 eV, the lowest energy that is looked at, so no onset is given.", "The absorption of a small sphere of it in water has no strong, clear peak between 0.5 and 5 eV, but rises to 65 μm² per μm³ by 5 eV. The sphere's plasmon needs ε₁ near −3.5 and a small ε₂.", "From 0.3 eV, the lowest energy that is looked at, to 0.72 eV, ε₁ is negative for one polarisation and positive for another, and that is the widest of several such stretches. But to count as hyperbolic it has to be larger in size than ε₂ in both, and no such range is 0.05 eV wide. Within that stretch it comes nearest at 0.48 eV, where ε is 9.1 + 8.8i along a, 11 + 9.4i along b and −9.8 + 29i along c.", "The remaining notes are on the crystal's structure and ground state.", "The ground state's bands, in r²SCAN+rVV10, touch or overlap only slightly, and that functional can close a real gap."]}, "run_times": {"this_property": ["r²SCAN+rVV10 single point with independent-particle optics (14 atoms, 180 k-points, 90-point k-mesh for the optics, 223 bands, k·p interpolation between the k-points): 94 s on 16 vCPUs (Intel Xeon)."]}}